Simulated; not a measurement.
{"formula": "C20H30Br2Th", "space_group": "Fmm2", "property": "Bader charges", "method": {"name": "r²SCAN+rVV10, with Bader's analysis of the density", "program": "our DFT code", "known_error": "In our tests on over 100 crystals, our DFT code's and VASP's mean charges of an element differed by 0.01 e in the median, and by about 0.3 e at most, in perchlorates, where our DFT code's match a calculation with all the electrons."}, "notes": ["Sites are numbered by element in the order of the structure's list, and are given only where an element's atoms differ by 0.05 e or more.", "A Bader charge is not an oxidation state: in a salt it's usually smaller, and in an alloy it also counts how the atoms share the space.", "Our own script averages the atoms' charges, and gives any maximum of the density on a bond between two like atoms of a non-metal or metalloid to those atoms.", "The values leave out spin–orbit coupling.", "The remaining notes are on the crystal's structure and ground state.", "In a crystal of molecules, the gap in r²SCAN+rVV10 was typically 35 to 45% narrower than by G₀W₀ in our tests."], "structure": {"cell": {"a": 14.859, "b": 17.413, "c": 8.083}, "sites": [["Th", "4a", 0, 0, -0.0017], ["C", "8c", 0, 0.1585, 0.0257], ["C", "8c", 0, 0.1895, 0.1984], ["C", "16e", 0.0479, 0.1136, 0.7725], ["C", "16e", 0.0773, 0.1418, 0.9285], ["C", "16e", 0.1076, 0.1001, 0.6268], ["C", "16e", 0.1727, 0.1609, 0.9692], ["H", "8c", 0, 0.2523, 0.1991], ["H", "16e", 0.0593, 0.1707, 0.2673], ["H", "16e", 0.0743, 0.0673, 0.5296], ["H", "16e", 0.1275, 0.1553, 0.5724], ["H", "16e", 0.1698, 0.0702, 0.6588], ["H", "16e", 0.1836, 0.1669, 0.1021], ["H", "16e", 0.1905, 0.2157, 0.9108], ["H", "16e", 0.22, 0.1178, 0.9234], ["Br", "8d", 0.1463, 0, 0.2214]], "relaxed_in": "r²SCAN+rVV10", "starting_structure": "a measured one from the Crystallography Open Database"}, "values": {"mean_charges_e": {"Th": 2.3, "C": -0.09, "H": 0.03, "Br": -0.66}, "charges_of_unlike_sites_e": {"C1": -0.15, "C2": -0.03, "C3": -0.17, "C4": -0.15, "C5": -0.02, "C6": -0.01}, "mean_basin_volumes_Å3": {"Th": 22.2, "C": 9.7, "H": 7.2, "Br": 40.6}}, "ground_state": {"method": "r²SCAN+rVV10", "program": "our DFT code", "energy_above_hull_meV_per_atom": 60, "magnetic_order": "none"}, "notes_on_the_results": {"notes": ["The basins leave out 2% of the cell, where the density is under 0.001 electrons per bohr³."]}, "run_times": {"this_property": ["Our DFT code, r²SCAN+rVV10 single point with Bader charges (53 atoms, 96 k-points): 28 s on 16 vCPUs (AMD EPYC)."]}}